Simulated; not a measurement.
{"formula": "C9H5N3", "space_group": "P2_1/c", "property": "electric field gradients and quadrupole couplings", "method": {"name": "r²SCAN+rVV10", "program": "dft", "known_error": "In our tests on 74 crystals, 83 quadrupole couplings of various elements lay typically 10% from the measured ones, and within 25% four times in five, though small ones can be far off."}, "notes": ["The gradients are for atoms at rest. Vzz is the tensor's principal value of largest size. A coupling is the size of eQVzz/h, for the isotope's tabulated quadrupole moment Q (Stone, IAEA, INDC(NDS)-0833, 2021). A site's number counts its element's sites in the structure's order.", "Our tests had no ²H, and no ¹⁴N in a molecule. Where water or a CH₃, NH₃ or NH₄ group turns, a measured coupling is an average, and can be far smaller.", "The remaining notes are on the crystal's structure and ground state.", "In a crystal of molecules, the gap in r²SCAN+rVV10 was typically 35 to 45% narrower than by G₀W₀ in our tests."], "caution": "Some of these results are doubtful; see the notes after them.", "structure": {"cell": {"a": 3.74, "b": 18.731, "c": 10.029, "beta": 92.03}, "sites": [["C", "4e", 0.0531, 0.1709, 0.4206], ["C", "4e", 0.1231, 0.1057, 0.4776], ["C", "4e", 0.1654, 0.2346, 0.4849], ["C", "4e", 0.3147, 0.1023, 0.6015], ["C", "4e", 0.3136, 0.6026, 0.6631], ["C", "4e", 0.3532, 0.233, 0.6048], ["C", "4e", 0.3509, 0.028, 0.1642], ["C", "4e", 0.4341, 0.167, 0.6653], ["C", "4e", 0.4354, 0.5389, 0.7265], ["H", "4e", 0.0303, 0.0564, 0.4315], ["H", "4e", 0.0947, 0.6743, 0.1741], ["H", "4e", 0.0989, 0.215, 0.9379], ["H", "4e", 0.1634, 0.6002, 0.5685], ["H", "4e", 0.4412, 0.2183, 0.1543], ["N", "4e", 0.2703, 0.0805, 0.1102], ["N", "4e", 0.3769, 0.6653, 0.7168], ["N", "4e", 0.3819, 0.0381, 0.6582]], "relaxed_in": "r²SCAN+rVV10", "starting_structure": "a measured one from the Crystallography Open Database"}, "values": {"sites": {"C1": {"Vzz_1e21_V_per_m2": 3.43, "asymmetry": 0.12}, "C2": {"Vzz_1e21_V_per_m2": 3.15, "asymmetry": 0.33}, "C3": {"Vzz_1e21_V_per_m2": 3.84, "asymmetry": 0.15}, "C4": {"Vzz_1e21_V_per_m2": 2.48, "asymmetry": 0.92}, "C5": {"Vzz_1e21_V_per_m2": 3.08, "asymmetry": 0.54}, "C6": {"Vzz_1e21_V_per_m2": 2.91, "asymmetry": 0.31}, "C7": {"Vzz_1e21_V_per_m2": -3.63, "asymmetry": 0.05}, "C8": {"Vzz_1e21_V_per_m2": 2.7, "asymmetry": 0.83}, "C9": {"Vzz_1e21_V_per_m2": -1.65, "asymmetry": 0.34}, "H1": {"Vzz_1e21_V_per_m2": 2.77, "asymmetry": 0.06, "isotope": "2H", "quadrupole_coupling_size_MHz": 0.192, "highest_NQR_line_MHz": 0.147}, "H2": {"Vzz_1e21_V_per_m2": 2.88, "asymmetry": 0.05, "isotope": "2H", "quadrupole_coupling_size_MHz": 0.199, "highest_NQR_line_MHz": 0.151}, "H3": {"Vzz_1e21_V_per_m2": 2.91, "asymmetry": 0.04, "isotope": "2H", "quadrupole_coupling_size_MHz": 0.201, "highest_NQR_line_MHz": 0.153}, "H4": {"Vzz_1e21_V_per_m2": 2.66, "asymmetry": 0.09, "isotope": "2H", "quadrupole_coupling_size_MHz": 0.184, "highest_NQR_line_MHz": 0.142}, "H5": {"Vzz_1e21_V_per_m2": 2.87, "asymmetry": 0.05, "isotope": "2H", "quadrupole_coupling_size_MHz": 0.198, "highest_NQR_line_MHz": 0.151}, "N1": {"Vzz_1e21_V_per_m2": -8.39, "asymmetry": 0.07, "Vzz_axis": "towards a neighbouring C", "isotope": "14N", "quadrupole_coupling_size_MHz": 4.14, "highest_NQR_line_MHz": 3.18}, "N2": {"Vzz_1e21_V_per_m2": -10.3, "asymmetry": 0.45, "Vzz_axis": "at 57° to its shortest bond (to C)", "isotope": "14N", "quadrupole_coupling_size_MHz": 5.08, "highest_NQR_line_MHz": 4.39}, "N3": {"Vzz_1e21_V_per_m2": -10.3, "asymmetry": 0.41, "Vzz_axis": "at 58° to its shortest bond (to C)", "isotope": "14N", "quadrupole_coupling_size_MHz": 5.11, "highest_NQR_line_MHz": 4.36}}}, "ground_state": {"method": "r²SCAN+rVV10", "program": "dft", "energy_above_hull_meV_per_atom": 285, "magnetic_order": "none"}, "notes_on_the_results": {"notes": ["By Löwdin's projections, N1's p orbital along the axis of Vzz holds 1.49 electrons, and the two across it 1.10 each on average; N2's p orbital along the axis of Vzz holds 1.61 electrons, and the two across it 1.12 each on average; N3's p orbital along the axis of Vzz holds 1.61 electrons, and the two across it 1.11 each on average. These counts move charge from anions to cations, so they compare only between sites with like neighbours, and to about 0.03 electron. In our tests such counts followed large changes of a gradient, but not always those of about 10%.", "Where the asymmetry is near 1, Vzz's sign and axis say little."]}, "run_times": {"this_property": ["r²SCAN+rVV10 single point with electric field gradients (68 atoms, 54 k-points): 41 s on 16 vCPUs (Intel Xeon).", "r²SCAN+rVV10 single point (68 atoms, 54 k-points): 27 s on 16 vCPUs (AMD EPYC).", "Together these used 18 vCPU-minutes."]}}